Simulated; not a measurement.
{"formula": "Ba3In2Ga2Ge4", "space_group": "P-3m1", "property": "optical response and colour of a metal", "method": {"name": "r²SCAN", "program": "dft", "known_error": "In our tests on 21 metals, its reflectance near 633 nm missed the measured one by 4 percentage points in the median, but by 19 to 28 in copper, TiN and AuAl₂, and in an earlier test by 38 in VN."}, "notes": ["The spectrum is that of independent particles, without local fields or spin–orbit coupling. The free electrons' damping isn't calculated, but taken as 0.1 eV. The transitions between bands are smeared by 0.1 eV, and their lifetimes, which would smooth peaks and dips, are left out.", "A reflectance is a flat surface's at normal incidence, and the colour is that of its mirror reflection in daylight. They and ε are means over polarisations. The film is free-standing and has that mean ε, and the sunlight is AM1.5G. The sphere is far smaller than the wavelength, and a value for a range is a mean over photon energy. The dip is the lowest clear local minimum from 390 to 750 nm, and its place is only rough.", "The lowest plasmon is taken as the first energy at which ε₁ rises through zero with an ε₂ under 2, or under 5 if that zero is sharp. The strongest peak of energy loss can lie far higher. Over 8 eV ε₁ often grazes zero, so the plasmon can be many eV wide, and another zero could have counted. Its energy hasn't been tested against measurement."], "caution": "The crystal's structure or ground state is in some doubt; see the notes after the results.", "structure": {"cell": {"a": 4.437, "c": 18.219}, "sites": [["Ba", "1a", 0, 0, 0], ["Ba", "2c", 0, 0, 0.2806], ["In", "2d", "1/3", "2/3", 0.4423], ["Ga", "2d", "1/3", "2/3", 0.8718], ["Ge", "2d", "1/3", "2/3", 0.1487], ["Ge", "2d", "1/3", "2/3", 0.6033]], "relaxed_in": "r²SCAN", "starting_structure": "a calculated one from the Alexandria database"}, "values": {"unscreened_plasma_energy_of_free_electrons_eV": 2.64, "least_unscreened_plasma_energy_over_polarisations_eV": 1.47, "polarisation_of_plasmon_and_onset": "across c", "lowest_plasmon_eV": 11.41, "interband_onset_eV": null, "reflectance_percent": {"450 nm": 44, "550 nm": 43, "633 nm": 42, "650 nm": 43}, "permittivity_at_633_nm": {"ε1": 8.1, "ε2": 15}, "dip_in_reflectance": {"wavelength_nm": 610, "reflectance_percent": 41}, "interband_ε2": {"0.5 eV": 23, "0.75 eV": 6.5, "1 eV": 6.9, "1.25 eV": 14, "1.5 eV": 17, "2 eV": 14, "3 eV": 18, "5 eV": 7.0}, "colour_CIELAB": {"L*": 71, "a*": -1, "b*": -2, "C*": 2}, "sunlight_absorbed_by_an_opaque_piece_percent": 56, "daylight_through_a_10_nm_film_percent": 28, "width_of_hyperbolic_range_eV": 0.0, "absorption_of_a_small_sphere_in_water_um2_per_um3": {"400 to 700 nm": 11, "700 to 1350 nm": 4.5}, "mean_interband_ε2_from_800_to_2500_nm": 12}, "ground_state": {"method": "r²SCAN", "program": "dft", "energy_above_hull_meV_per_atom": 39, "magnetic_order": "none"}, "notes_on_the_results": {"notes": ["The free electrons' plasma energy is 2.64 eV (3.1 across c and 1.5 along c). The plasmon is given for light polarised across c, where the crystal conducts best. That polarisation's ε₁ first rises through zero at 0.72 eV, but with an ε₂ of 7.4 that is too damped to count as a plasmon. The lowest zero that is sharp, or has little loss, is the plasmon at 11.41 eV.", "Up to 8 eV, the mean ε₂ of the transitions between bands has local peaks of 18 at 1.4 eV and 18 at 3.1 eV. For light polarised across c, the ε₂ of the transitions between bands is already over 1 at 0.3 eV, the lowest energy that is looked at, so no onset is given. A clear window, in which it stays under 1 just above the plasmon, is looked for only where the plasmon lies under 5 eV.", "At 633 nm, by axis, ε is 9.7 + 17i across c and 5.1 + 8.7i along c. Depending on the polarisation, it reflects 46% across c and 34% along c, a contrast of 13 points by the unrounded values.", "Between 0.5 and 5 eV, a small sphere of it in water absorbs with its most prominent peak at 0.71 eV, where its cross-section for each volume is 7.6 μm² per μm³ and ε is −0.60 + 7.6i for the polarisation that absorbs most. By 5 eV that cross-section has risen further, to 76. The sphere's plasmon needs ε₁ near −3.5 and a small ε₂.", "From 3.13 eV to 4.20 eV, ε₁ is negative for one polarisation and positive for another, and that is the widest of several such stretches. But to count as hyperbolic it has to be larger in size than ε₂ in both, and no such range is 0.05 eV wide. Within that stretch it comes nearest at 3.80 eV, where ε is −6.4 + 12i across c and 6.2 + 11i along c.", "The remaining notes are on the crystal's structure and ground state.", "The crystal's relaxation moved far from the starting structure."]}, "run_times": {"this_property": ["r²SCAN single point with independent-particle optics (11 atoms, 225 k-points, 171 bands, k·p interpolation between the k-points): 98 s on 4 vCPUs (AMD EPYC)."]}}